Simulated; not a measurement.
{"formula": "EuCl2F", "space_group": "C2/c", "property": "effective masses", "method": {"name": "r²SCAN without spin–orbit coupling or phonons, as the bare bands' conductivity masses, averaged over each edge's carriers at 300 K", "program": "The DFT code and BoltzTraP2 26.3.1", "known_error": "Our tests don't cover masses that fail their checks, or that are from a gap under 0.1 eV."}, "notes": ["Carrier masses, by BoltzTraP2 on the DFT code's bands in r²SCAN without spin–orbit coupling, whose gap is 0.07 eV. They are averaged over the carriers in all of a band edge's valleys at 300 K, with one relaxation time. The figures in these notes are only a guide, and aren't given as values.", "The remaining notes are on the crystal's structure and ground state.", "r²SCAN puts Eu's filled 4f levels too high, which narrows the gap of a compound of divalent Eu or closes it, and its volume can be 5% too small. It also binds trivalent Eu too weakly, by about 0.6 eV for each Eu atom beyond its usual error, in our test against measurement.", "Beside the open 4f shell of trivalent Ce, Eu or Yb, the gap in r²SCAN usually opens at the 4f levels, and was 4 to 8 times too narrow in our tests on five oxides.", "r²SCAN can choose the wrong magnetic order, or give one to a crystal that really has none."], "caution": "Some of these results are doubtful; see the notes after them.", "structure": {"cell": {"a": 9.138, "b": 5.915, "c": 6.905, "beta": 110.25}, "sites": [["Eu", "4e", 0, 0.2356, 0.25], ["Cl", "8f", 0.1901, 0.4798, 0.6015], ["F", "4a", 0, 0, 0]], "relaxed_in": "r²SCAN", "starting_structure": "a calculated one, made by putting other elements into a structure from the Materials Project or the Crystallography Open Database and relaxing it with the learned potential PET-OMat"}, "values": {"electron_mass_mₑ": null, "hole_mass_mₑ": null}, "ground_state": {"method": "r²SCAN", "program": "dft", "energy_above_hull_meV_per_atom": 31, "magnetic_order": "ferromagnetic", "kind_of_order_is_decided_in_this_method": false}, "notes_on_the_results": {"notes": ["Electrons, whose edge lies at Γ: 5.01 mₑ along [101], 9.98 at 16° from [10−1] and 20.4 along b, with a harmonic mean of 8.60. Their density-of-states mass, that of one band with both spins which would hold as many carriers as all their valleys do, is 6.36 mₑ. At the edge's own wavevector, the next band of its spin lies 0.19 eV higher. Among the states within 0.1 eV of the edge, that vertical distance falls to about 0.01 eV. The other spin's edge lies about 4.09 eV higher.", "Holes, whose edge lies at Γ: 1.06 mₑ at 3° from c, 2.66 at 3° from the normal to the bc plane and 5.69 along b, with a harmonic mean of 2.01. Their density-of-states mass, that of one band with both spins which would hold as many carriers as all their valleys do, is 1.38 mₑ. At the edge's own wavevector, the next band of its spin lies 0.11 eV lower. Among the states within 0.1 eV of the edge, that vertical distance falls to about 0.01 eV. The other spin's edge lies about 0.15 eV lower.", "With a gap under 0.1 eV the masses are unsure, since a slight error in the levels could close it, or change a light mass greatly.", "The remaining notes are on the crystal's structure and ground state.", "Its Eu has a moment of about 6 μB, which marks it as trivalent, or nearly so. The real trivalent ion has no moment in its ground state, since its orbital moment, which is left out here, cancels its spin. r²SCAN also puts its one empty majority-spin 4f level at or just above the Fermi level, which closes any real gap or makes it far too narrow.", "The magnetic order is undecided, since the lowest states are too close to rank with confidence."]}, "run_times": {"this_property": ["r²SCAN single point with band energies, 5 runs (8 atoms, 576 k-points, spin-polarised): from 21 s (bands at 93 k-points) to 75 s (bands at 289 k-points) on 16 vCPUs, summing to 3.0 min.", "BoltzTraP2, band interpolation and Boltzmann transport (8 atoms, 9 bands, 623 irreducible k-points): 10 s on 4 vCPUs (Intel Xeon).", "Together these used 48 vCPU-minutes."]}}